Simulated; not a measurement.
{"step": "HBr* + O* → OH* + Br*", "face": "Mo₃Si(110)", "about": "Part of a network of reactions for the thermal atomic layer deposition of Mo3Si on itself. The slab was cut from the crystal at rev-vdW-DF2's lattice (a = 4.891 Å), and is 6.7 Å thick, with its lowest 44% of atoms held and Si outermost. In rev-vdW-DF2 it had the lowest surface energy of 15 endings of 5 low-index faces that aren't polar, each in its smallest cell, at chemical potentials midway between those of the film's equilibria with its two neighbouring solids. In rev-vdW-DF2's tests of this slab with Cl, CO and an adatom, a finer k-mesh than the energies' moved an energy of adsorption by up to 0.008 eV (0.5%), a wider cell (where the site was the same) by 0.005 eV (0.3%), and more held layers by 0.05 eV (3.1%), where the percentages are of those energies' mean size.", "method": "Plane-wave PAW DFT in our DFT code. rev-vdW-DF2 made the structures and vibrations, from starts that learned potentials proposed, and r²SCAN+rVV10, optB88-vdW and RPBE are single points on those structures. optB88-vdW is close kin to rev-vdW-DF2, so their agreement shows little, and RPBE has no dispersion, so it binds large fragments too weakly. A star marks what is adsorbed. Each fragment is alone in its cell on a clean face, where a film that grows is crowded and rough. Energies are electronic, with no zero-point energy unless they say so. The slab is Mo48Si24, with its lowest 32 atoms held, in a cell of 1.35 nm² by 22.5 Å, with a dipole correction. Its k-mesh is 2×2 shifted for structures and 3×3 shifted for energies, which are extrapolated from a Gaussian smearing of 0.2 eV. Each energy had a search for lower electronic states. rev-vdW-DF2's also tested for a magnet, and the other methods have spin only where it found one. Wavenumbers are with the slab held still, so by the reduced mass the stretch of a bond to one of its atoms is too low, by up to about half where that atom is much the lighter. Reactants and products are each at their lowest found, and apart, from runs that aren't among those timed here. Atoms count as bonded within 1.22 times the sum of their covalent radii plus 0.1 Å, and hollows of different stacking aren't told apart.", "search": "The learned potential PET-MAD began 18 scans and 40 guesses with the bonds half made, and refined the lowest, which it also tried at 24 other places. Another learned potential climbed from 32 copies of the lowest tops. DFT tried 3 of the lowest paths, and a lower one may exist. Moves between sites and conformers are taken to be faster than the step. One calculator jumped between all these structures, which is the likely cause of any warning on its trajectory's energy.", "known_errors": ["Against 15 barriers of small molecules on Ru, Rh, Ir and NiAl, derived from measurements (three are those of functionals that match molecular beams, one of them RPBE), the mean absolute error was 0.41 eV (46% of the mean size) in rev-vdW-DF2, 0.50 (55%) in r²SCAN+rVV10, 0.35 (39%) in optB88-vdW and 0.16 (18%) in RPBE. On average rev-vdW-DF2 put the 7 from the gas 0.56 eV (77%) too low, the 5 splittings on the surface 0.29 eV (31%) too low and the 3 recombinations 0.28 eV (22%) too high. In rev-vdW-DF2, 29 differences between them of over 0.2 eV (0.87 on average) were 58% off, and 86% had the right sign. So rev-vdW-DF2 missed our pass mark (0.2 eV and 25%, with differences under 50% off and 85% right in sign). RPBE met it. Trends between faces are barely tested. No measured case had a halogen, a precursor or a large ligand, or was on Mo or a silicide.", "A random 162 steps were searched again on PET-MAD alone, about three times as hard and from another seed. In rev-vdW-DF2 its top was over 0.1 eV lower (about 14% of a typical barrier) in 24, and that much higher in 11. Only 10 of the lower ones were converged saddles that lead to the products, and those were at most 0.5 eV lower.", "As a test of the program alone, VASP made r²SCAN+rVV10 single points on the same structures for 1099 steps of smaller fragments without spin. Its barriers differed from our DFT code's by a mean 0.004 eV (0.6% of their mean size), and by at most 0.03."], "outcome": "In DFT a rough band between a minimum of the reactants and one of the products showed no saddle above both, so the top is the highest minimum on it.", "top_above_the_reactants_eV": {"rev-vdW-DF2": -0.08, "r²SCAN+rVV10": -0.12, "optB88-vdW": -0.09, "RPBE": -0.06, "range": "0.06 eV, of values near zero (0.04 eV without RPBE)"}, "reaction_energy_eV": {"rev-vdW-DF2": -1.02, "r²SCAN+rVV10": -1.11, "optB88-vdW": -1.02, "RPBE": -1.21, "range": "0.19 eV, 17% of their mean size (0.09 eV without RPBE)", "signs": "agree"}, "rates": {"about": "By transition-state theory, at kT/h over the highest in free energy of the top and the two sides, with no tunnelling, diffusion or count of equivalent paths. Where two fragments meet, a constant is per site, and is to be multiplied by both coverages. The adsorbate's atoms vibrate harmonically on a rigid slab, with imaginary modes and those under 50 cm⁻¹ raised to that, which understates the entropy of what is loosely bound.", "°C": [200, 300, 400], "forward": "In every method its free energy only falls, so it's at the theory's ceiling of kT/h, about 1e13 per s.", "backward": {"rev-vdW-DF2_zero_point_change_to_the_top_eV": -0.08, "rev-vdW-DF2_prefactor_over_the_top_at_300_°C_per_s": "4.6e+12", "log10_rate_constant_per_s": {"rev-vdW-DF2": [2.8, 4.6, 5.9], "r²SCAN+rVV10": [1.8, 3.8, 5.2], "optB88-vdW": [2.8, 4.6, 5.9], "RPBE": [0.7, 2.9, 4.4], "range": [2.1, 1.7, 1.5], "range_without_RPBE": [1.0, 0.8, 0.7]}}}, "in_rev-vdW-DF2": {"apart": {"HBr*": "Br to 1 Mo", "O*": "O to 2 Mo and 1 Si", "Br*": "Br to 1 Mo and 1 Si", "OH*": "O to 1 Si"}, "along_the_path": {"before": {"eV_against_the_top_on_the_structures_mesh": 0.0, "parting_Br1–H2_Å": 1.46, "forming_H2–O3_Å": 2.14, "bonded": "Br to 1 Mo; O to 2 Mo and 1 Si"}, "top": {"eV_against_the_top_on_the_structures_mesh": 0.0, "parting_Br1–H2_Å": 1.46, "forming_H2–O3_Å": 2.14, "bonded": "Br to 1 Mo; O to 2 Mo and 1 Si"}, "after": {"eV_against_the_top_on_the_structures_mesh": -0.67, "parting_Br1–H2_Å": 2.19, "forming_H2–O3_Å": 1.0, "bonded": "Br to 1 Mo; O to 1 Mo and 1 Si"}}, "at_the_top": {"bonds_to_the_slab_Å": {"Br1–Mo(s)": [2.85], "O3–Si(s)": [1.7], "O3–Mo(s)": [2.25, 2.29]}, "own_bonds_Å": {"Br1–H2": 1.46}, "bader_charge_e": -1.33, "bader_charges_e": {"Br1": -0.14, "H2": 0.19, "O3": -1.37}, "work_function_eV": {"clean": 4.7, "with_it": 4.51}, "d_band_centre_of_the_bonded_atoms_when_clean_eV": -0.28, "largest_move_of_a_slab_atom_Å": 0.16, "wavenumbers_cm-1": "30 52 86 218 278 379 505 609 2220", "structure_Å": "Br1 0.00 0.00 2.32; H2 0.93 -1.12 2.39; O3 2.12 -2.17 0.95; Mo(s) -0.33 -0.07 -0.51; Mo(s) 0.63 -3.07 -0.53; Mo(s) 3.61 -2.94 -0.55; Si(s) 2.09 -0.81 -0.06"}}, "notes": ["Another path has a saddle in rev-vdW-DF2, at +0.26 eV from this top.", "In rev-vdW-DF2, r²SCAN+rVV10, optB88-vdW, RPBE the top lies below the reactants or the products, so the barrier is only the rise to the higher of those."], "run_times": ["a search for a fragment's poses with the learned potential PET-MAD (74 atoms): 219 s on 16 vCPUs (AMD EPYC).", "a search for a step's saddles with the learned potential PET-MAD (75 atoms): 1,088 s on 16 vCPUs (AMD EPYC).", "rev-vdW-DF2 search for a saddle and its ends in our DFT code, with the learned potential PET-MAD choosing the steps (75 atoms): 1,822 s on 16 vCPUs (AMD EPYC).", "rev-vdW-DF2 relaxation of a slab in our DFT code (72 atoms): 31 s on 16 vCPUs (AMD EPYC).", "rev-vdW-DF2 single point on a slab in our DFT code, with a search for lower electronic states, 3 runs (72 to 75 atoms): 19 to 344 s each on 16 vCPUs (AMD EPYC).", "r²SCAN+rVV10 single point on a slab in our DFT code, with a search for lower electronic states, 2 runs (72 to 75 atoms): 95 to 187 s each on 16 vCPUs (AMD EPYC).", "optB88-vdW single point on a slab in our DFT code, with a search for lower electronic states, 2 runs (72 to 75 atoms): 30 to 50 s each on 16 vCPUs (AMD EPYC).", "RPBE single point on a slab in our DFT code, with a search for lower electronic states, 2 runs (72 to 75 atoms): 39 to 40 s each on 16 vCPUs (AMD EPYC).", "searches for saddles and their ends with a learned potential, and not DFT (75 atoms): 22 s on one shared H100.", "rev-vdW-DF2 force constants of an adsorbate by finite differences in our DFT code (75 atoms): 329 s on 16 vCPUs (AMD EPYC)."]}